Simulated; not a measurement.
{"series": "Interstitials at the 30° Shockley partial (Se core) in ZnSe", "what_changes": "the defect", "about": "These values are gathered from the members' own records, and the series may have further members that aren't given here. A pair of members is compared in the methods that have both. The methods disagree on it if two put it in opposite orders, each by more than any stated margin, and it's otherwise too close to tell if one is within that margin. Signs are counted likewise. A percentage is null where the mean size is within the margin. Agreement between methods doesn't show that they're right.", "quantities": [{"quantity": "the binding energy at the best place found, with the Fermi level at mid-gap unless a note says otherwise, in eV (positive for attraction)", "methods_and_checks": ["Plane-wave PAW DFT, on periodic arrays of dislocations 1 to 4 nm apart. r²SCAN relaxed the structures, and the other methods are single points. This kind of calculation missed its small check against measurements. In Si, r²SCAN binds neutral O 44% and neutral B 90% more strongly than measured, and neutral Au 53% more weakly, though measurements average over sites. A weaker check of sites, mostly against images of nitride alloys, passed with 9 of 10: in eight cases in GaN, AlN and diamond (four from one experiment) r²SCAN puts the solute on the observed side of the core, as its size alone would, and in GaN it picks the dislocation that gathers more Al, but not the one that gathers more Mg. Binding energies in other hosts, and the charge levels, are unchecked."], "members": [{"member": "H", "note": "Its charge is +1 at the core and +1 in the perfect crystal. Its record lists doubts.", "r²SCAN": 1.72, "HSE06": 1.77, "dielectric-dependent r²SCAN hybrid": 1.8}, {"member": "Li", "note": "Its charge is +1 at the core and +1 in the perfect crystal. Its record lists doubts.", "r²SCAN": 0.97, "HSE06": 1.0, "dielectric-dependent r²SCAN hybrid": 1.03}, {"member": "Na", "note": "Its charge is +1 at the core and +1 in the perfect crystal. Its record lists doubts.", "r²SCAN": 1.3, "HSE06": 1.33, "dielectric-dependent r²SCAN hybrid": 1.37}, {"member": "Cl", "note": "Its charge is +1 at the core and +1 in the perfect crystal. Its record lists doubts.", "r²SCAN": 2.53, "HSE06": 2.59, "dielectric-dependent r²SCAN hybrid": 2.57}, {"member": "Cu", "note": "Its charge is +1 at the core and +1 in the perfect crystal. Its record lists doubts.", "r²SCAN": 1.58, "HSE06": 1.54, "dielectric-dependent r²SCAN hybrid": 1.61}, {"member": "Ag", "note": "Its charge is +1 at the core and +1 in the perfect crystal. Its record lists doubts.", "r²SCAN": 1.63, "HSE06": 1.7, "dielectric-dependent r²SCAN hybrid": 1.7}], "agreement": {"margin": 0.03, "all methods": {"on_each_member's_sign": {"agree": 6, "disagree": 0}, "on_each_pair's_order": {"agree": 15, "disagree": 0}}, "HSE06 against r²SCAN": {"on_each_member's_sign": {"agree": 6, "disagree": 0}, "on_each_pair's_order": {"agree": 15, "disagree": 0}, "mean_difference": 0.0333, "mean_absolute_difference_as_percent_of_the_mean_size": 2.9, "mean_absolute_difference_in_changes_between_members_as_percent_of_their_mean_size": 7.2}, "dielectric-dependent r²SCAN hybrid against r²SCAN": {"on_each_member's_sign": {"agree": 6, "disagree": 0}, "on_each_pair's_order": {"agree": 15, "disagree": 0}, "mean_difference": 0.0583, "mean_absolute_difference_as_percent_of_the_mean_size": 3.6, "mean_absolute_difference_in_changes_between_members_as_percent_of_their_mean_size": 3.8}}}]}